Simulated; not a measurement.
{"formula": "RhNbO4", "space_group": "I4_1md", "property": "electric field gradients and quadrupole couplings", "method": {"name": "r²SCAN", "program": "dft", "known_error": "In our tests on 74 crystals, 83 quadrupole couplings of various elements lay typically 10% from the measured ones, and within 25% four times in five, though small ones can be far off."}, "notes": ["The gradients are for atoms at rest. Vzz is the tensor's principal value of largest size. A coupling is the size of eQVzz/h, for the isotope's tabulated quadrupole moment Q (Stone, IAEA, INDC(NDS)-0833, 2021). A site's number counts its element's sites in the structure's order.", "The remaining notes are on the crystal's structure and ground state.", "In our tests on compounds of Rh, Ir, Pd, Pt or Au with oxygen or a halogen, the gap in r²SCAN was typically 30 to 50% narrower than HSE06's, which may itself be too wide."], "caution": "Some of these results are doubtful; see the notes after them.", "values": {"sites": {"Rh": {"Vzz_1e21_V_per_m2": -7.17, "asymmetry": 0.87}, "Nb": {"Vzz_1e21_V_per_m2": 4.49, "asymmetry": 0.2, "Vzz_axis": "at right angles to c (towards a neighbouring O)", "isotope": "93Nb", "quadrupole_coupling_size_MHz": 34.7, "highest_NQR_line_MHz": 5.77}, "O1": {"Vzz_1e21_V_per_m2": 7.43, "asymmetry": 0.58, "isotope": "17O", "quadrupole_coupling_size_MHz": 4.6, "highest_NQR_line_MHz": 1.3}, "O2": {"Vzz_1e21_V_per_m2": 8.45, "asymmetry": 0.81, "isotope": "17O", "quadrupole_coupling_size_MHz": 5.23, "highest_NQR_line_MHz": 1.43}}}, "structure": {"cell": {"a": 6.702, "c": 5.99}, "sites": [["Rh", "4a", 0, 0, 0], ["Nb", "4a", 0, 0, 0.4831], ["O", "8b", 0, 0.1955, 0.7423], ["O", "8b", 0, 0.2043, 0.2599]], "relaxed_in": "r²SCAN", "starting_structure": "a calculated one from the Materials Project"}, "ground_state": {"method": "r²SCAN", "program": "dft", "energy_above_hull_meV_per_atom": 12, "magnetic_order": "none"}, "notes_on_the_results": {"notes": ["By Löwdin's projections, Nb's d orbitals hold 3.04 electrons, and dxy + dx²−y² − (dxz + dyz)/2 − dz² is −0.07, with z along the axis of Vzz. These counts move charge from anions to cations, so they compare only between sites with like neighbours, and to about 0.03 electron. A positive imbalance makes Vzz more positive, but uneven p orbitals, which aren't counted, often outweigh it.", "Where the asymmetry is near 1, Vzz's sign and axis say little.", "The remaining notes are on the crystal's structure and ground state.", "The crystal lies 12 meV per atom above another structure of this formula, one from our own calculations in space group P-42_1m."]}, "run_times": {"this_property": ["r²SCAN single point with electric field gradients (12 atoms, 7×7×7 k-mesh): 11 s on 4 vCPUs (AMD EPYC).", "r²SCAN single point (12 atoms, 7×7×7 k-mesh): 14 s on 4 vCPUs (AMD EPYC).", "Together these used 1.7 vCPU-minutes."]}}